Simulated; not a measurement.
{"formula": "BaAgCuSe2", "space_group": "Cmme", "property": "effective masses", "method": {"name": "r²SCAN+rVV10 without spin–orbit coupling or phonons, as the bare bands' conductivity masses, averaged over each edge's carriers at 300 K", "program": "The DFT code and BoltzTraP2 26.3.1", "known_error": "In our tests against HSE06 with spin–orbit coupling, r²SCAN's mean masses were 8% off for the electrons of 12 semiconductors and 13% off for the holes of nine, which were mostly too light."}, "notes": ["A carrier's mass is the harmonic mean over directions.", "The distance to the next band is the least at one k-point, among the states within 0.1 eV of the edge.", "Coordinates of k are in the reciprocal axes of the conventional cell.", "The remaining notes are on the crystal's structure and ground state.", "r²SCAN+rVV10 puts Cu's and Ag's filled d levels too high, so such a compound's gap is typically 0.6 to 1.1 eV too narrow, and can close."], "values": {"electron_mass_mₑ": 0.51, "electron_masses_by_direction_mₑ": {"along c": 0.34, "along a": 0.39, "along b": 2.8}, "electron_density_of_states_mass_mₑ": 1.1, "effective_density_of_conduction_states_at_300_K_per_cm3": 3e+19, "conduction_bottom_at": "zone-boundary point k = (0, 1, 0)", "distance_to_the_next_conduction_band_eV": 0.15, "hole_mass_mₑ": 0.62, "hole_masses_by_direction_mₑ": {"along b": 0.41, "along a": 0.56, "along c": 1.6}, "hole_density_of_states_mass_mₑ": 0.69, "effective_density_of_valence_states_at_300_K_per_cm3": 1.4e+19, "valence_top_at": "zone-boundary point k = (0, 0, 0.5)", "distance_to_the_next_valence_band_eV": 0.73}, "structure": {"cell": {"a": 5.942, "b": 14.161, "c": 5.688}, "sites": [["Ag", "4a", 0.25, 0, 0], ["Ba", "4g", 0, 0.25, 0.245], ["Cu", "4d", 0, 0, 0.5], ["Se", "8m", 0, 0.1277, 0.7432]], "relaxed_in": "r²SCAN+rVV10", "starting_structure": "a calculated one from the Alexandria database"}, "ground_state": {"method": "r²SCAN+rVV10", "program": "dft", "energy_above_hull_meV_per_atom": 55, "magnetic_order": "none"}, "run_times": {"this_property": ["r²SCAN+rVV10 single point with band energies (10 atoms, 36 k-points, bands at 42 k-points): 19 s on 4 vCPUs (Intel Xeon).", "r²SCAN+rVV10 single point with band energies, 5 runs (10 atoms, 36 k-points): from 11 s (bands at 214 k-points) to 16 s (bands at 320 k-points) on 16 vCPUs (AMD EPYC), summing to 69 s.", "BoltzTraP2, band interpolation and Boltzmann transport (10 atoms, 4 bands, 721 irreducible k-points): 18 s on 4 vCPUs (AMD EPYC).", "Together these used 21 vCPU-minutes."]}}